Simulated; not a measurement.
{"formula": "Sc4ZnS2", "space_group": "Cmcm", "property": "plasma frequency and Fermi velocity", "method": {"name": "r²SCAN", "program": "The DFT code and BoltzTraP2 26.3.1", "known_error": "In our tests on 28 metals, its plasma frequencies missed the measured ones by 13% in the median and were mostly too high, most of all in the magnets Fe and FeSn, at 1.7 and 2.6 times the measured."}, "notes": ["BoltzTraP2 interpolated the bands from 363 irreducible k-points. The sums over the Fermi surface are at 300 K, without spin–orbit coupling. The plasma frequency is Drude's, unscreened. All electrons are taken to have one mean free path λ, which isn't calculated. Correlations that make electrons heavier are left out."], "structure": {"cell": {"a": 3.658, "b": 11.944, "c": 12.542}, "sites": [["Sc", "4a", 0, 0, 0], ["Sc", "4c", 0, 0.4351, 0.25], ["Sc", "8f", 0, 0.2701, 0.6218], ["Zn", "4c", 0, 0.1098, 0.25], ["S", "8f", 0, 0.364, 0.0589]], "relaxed_in": "r²SCAN", "starting_structure": "a calculated one from the Alexandria database"}, "values": {"plasma_frequency_eV": 2.53, "rms_fermi_velocity_1e5_m_per_s": 2.51, "resistivity_times_mean_free_path_1e-16_ohm_m2": 21.2, "lowest_plasma_frequency_eV": 1.87, "highest_plasma_frequency_eV": 3.31, "resistivity_times_mean_free_path_along_best_axis_1e-16_ohm_m2": 13.8, "resistivity_times_mean_free_path_along_worst_axis_1e-16_ohm_m2": 35.6}, "ground_state": {"method": "r²SCAN", "program": "dft", "energy_above_hull_meV_per_atom": 8, "magnetic_order": "none"}, "notes_on_the_results": {"notes": ["The plasma frequency is 3.31 eV along a, 2.18 along b and 1.87 along c, with a root mean square of 2.53. On their own k-mesh, these sums have 0.76 states per eV and atom at the Fermi level.", "The resistivity times λ is 13.8 × 10⁻¹⁶ Ω m² along a, 24.4 along b and 35.6 along c, with a harmonic mean of 21.2."]}, "run_times": {"this_property": ["r²SCAN single point with band energies, 5 runs (14 atoms, 192 k-points): from 13 s (bands at 68 k-points) to 35 s (bands at 363 k-points) on 16 vCPUs (AMD EPYC), summing to 2.2 min.", "BoltzTraP2, band interpolation and Boltzmann transport, 3 runs (14 atoms, 8 bands): from 3 s (68 irreducible k-points) to 4 s (147 irreducible k-points) on 4 vCPUs (AMD EPYC), summing to 10 s.", "Together these used 35 vCPU-minutes."]}}